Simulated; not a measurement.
{"step": "MoO((CH3)3CN)* → Mo((CH3)3CN)* + O*", "face": "Mo(110)", "about": "Part of a network of reactions for the thermal atomic layer deposition of Mo on itself. The slab was cut from the crystal at rev-vdW-DF2's lattice (a = 3.149 Å), and is 6.7 Å thick, with its lowest 50% of atoms held. In rev-vdW-DF2's tests of this slab with Cl, CO and an adatom, a finer k-mesh than the energies' moved an energy of adsorption by up to 0.03 eV (1.5%), a wider cell (where the site was the same) by 0.02 eV (0.8%), and more held layers by 0.02 eV (0.9%), where the percentages are of those energies' mean size. ", "method": "Plane-wave PAW DFT in our DFT code. rev-vdW-DF2 made the structures and vibrations, from starts that learned potentials proposed, and r²SCAN+rVV10, optB88-vdW and RPBE are single points on those structures. optB88-vdW is close kin to rev-vdW-DF2, so their agreement shows little, and RPBE has no dispersion, so it binds large fragments too weakly. A star marks what is adsorbed. Each fragment is alone in its cell on a clean face, where a film that grows is crowded and rough. Energies are electronic, with no zero-point energy unless they say so. The slab is Mo64, with its lowest 32 atoms held, in a cell of 1.12 nm² by 25 Å, with a dipole correction. Its k-mesh is 2×2 shifted for structures and 3×3 for energies, which are extrapolated from a Gaussian smearing of 0.2 eV. Each energy had a search for lower electronic states. rev-vdW-DF2's also tested for a magnet, and the other methods have spin only where it found one. Wavenumbers are with the slab held still, so by the reduced mass the stretch of a bond to one of its atoms is too low, by up to about half where that atom is much the lighter. Reactants and products are each at their lowest found, and apart, from runs that aren't among those timed here. Atoms count as bonded within 1.22 times the sum of their covalent radii plus 0.1 Å, and hollows of different stacking aren't told apart.", "search": "The learned potential PET-MAD began 18 scans and 40 guesses with the bonds half made, and refined the lowest, which it also tried at 24 other places. Another learned potential climbed from 32 copies of the lowest tops. DFT tried 2 of the lowest paths, and a lower one may exist. Moves between sites and conformers are taken to be faster than the step. One calculator jumped between all these structures, which is the likely cause of any warning on its trajectory's energy.", "known_errors": ["Against 15 barriers of small molecules on Ru, Rh, Ir and NiAl, derived from measurements (three are those of functionals that match molecular beams, one of them RPBE), the mean absolute error was 0.41 eV (46% of the mean size) in rev-vdW-DF2, 0.50 (55%) in r²SCAN+rVV10, 0.35 (39%) in optB88-vdW and 0.16 (18%) in RPBE. On average rev-vdW-DF2 put the 7 from the gas 0.56 eV (77%) too low, the 5 splittings on the surface 0.29 eV (31%) too low and the 3 recombinations 0.28 eV (22%) too high. In rev-vdW-DF2, 29 differences between them of over 0.2 eV (0.87 on average) were 58% off, and 86% had the right sign. So rev-vdW-DF2 missed our pass mark (0.2 eV and 25%, with differences under 50% off and 85% right in sign). RPBE met it. Trends between faces are barely tested. No measured case had a halogen, a precursor or a large ligand, or was on Mo or a silicide.", "In all 26 whole reactions that were checked against tabulated enthalpies (of metal halides, carbonyls and RuO₄), all four methods put the way from the gaseous precursor to the film too far uphill, by a mean 1.6 to 1.9 eV a molecule (47% to 57% of the mean size). Their spread doesn't show this error, and how it's shared among the steps is unknown.", "A random 162 steps were searched again on PET-MAD alone, about three times as hard and from another seed. In rev-vdW-DF2 its top was over 0.1 eV lower (about 14% of a typical barrier) in 24, and that much higher in 11. Only 10 of the lower ones were converged saddles that lead to the products, and those were at most 0.5 eV lower.", "As a test of the program alone, VASP made r²SCAN+rVV10 single points on the same structures for 1099 steps of smaller fragments without spin. Its barriers differed from our DFT code's by a mean 0.004 eV (0.6% of their mean size), and by at most 0.03."], "outcome": "The top is a saddle that was converged on DFT's forces, with a negative curvature along its mode. DFT relaxations from its two sides gave the structures before and after it. Those could stop at 0.05 eV/Å, so either may be a shelf and no true minimum.", "top_above_the_reactants_eV": {"rev-vdW-DF2": 0.48, "r²SCAN+rVV10": 0.48, "optB88-vdW": 0.45, "RPBE": 0.35, "range": "0.13 eV, 30% of their mean size (0.03 eV without RPBE)"}, "reaction_energy_eV": {"rev-vdW-DF2": -0.1, "r²SCAN+rVV10": -0.1, "optB88-vdW": -0.14, "RPBE": -0.22, "range": "0.12 eV, 86% of their mean size (0.04 eV without RPBE)", "signs": "agree"}, "rates": {"about": "By transition-state theory, at kT/h over the highest in free energy of the top and the two sides, with no tunnelling, diffusion or count of equivalent paths. Where two fragments meet, a constant is per site, and is to be multiplied by both coverages. The adsorbate's atoms vibrate harmonically on a rigid slab, with imaginary modes and those under 50 cm⁻¹ raised to that, which understates the entropy of what is loosely bound.", "°C": [200, 300, 400], "forward": {"rev-vdW-DF2_zero_point_change_to_the_top_eV": -0.02, "rev-vdW-DF2_prefactor_over_the_top_at_300_°C_per_s": "1.3e+13", "log10_rate_constant_per_s": {"rev-vdW-DF2": [8.2, 9.1, 9.8], "r²SCAN+rVV10": [8.2, 9.1, 9.7], "optB88-vdW": [8.5, 9.4, 10.0], "RPBE": [9.5, 10.2, 10.7], "range": [1.3, 1.1, 1.0], "range_without_RPBE": [0.3, 0.3, 0.3]}}, "backward": {"rev-vdW-DF2_zero_point_change_to_the_top_eV": -0.02, "rev-vdW-DF2_prefactor_over_the_top_at_300_°C_per_s": "4.4e+12", "log10_rate_constant_per_s": {"rev-vdW-DF2": [6.7, 7.8, 8.5], "r²SCAN+rVV10": [6.7, 7.8, 8.5], "optB88-vdW": [6.6, 7.7, 8.4], "RPBE": [6.7, 7.8, 8.5], "range": [0.1, 0.1, 0.1], "range_without_RPBE": [0.1, 0.1, 0.1]}}}, "in_rev-vdW-DF2": {"apart": {"MoO((CH3)3CN)*": "Mo to 4 Mo; N to 3 Mo; O to 3 Mo", "Mo((CH3)3CN)*": "Mo to 4 Mo; N to 3 Mo", "O*": "O to 3 Mo"}, "along_the_path": {"before": {"eV_against_the_top_on_the_structures_mesh": -0.07, "parting_Mo1–O16_Å": 2.52, "bonded": "Mo to 4 Mo; N to 2 Mo; O to 3 Mo"}, "top": {"eV_against_the_top_on_the_structures_mesh": 0.0, "parting_Mo1–O16_Å": 3.02, "bonded": "Mo to 4 Mo; N to 2 Mo; O to 3 Mo"}, "after": {"eV_against_the_top_on_the_structures_mesh": -0.03, "parting_Mo1–O16_Å": 3.33, "bonded": "Mo to 4 Mo; N to 3 Mo; O to 3 Mo"}}, "at_the_top": {"bonds_to_the_slab_Å": {"Mo1–Mo(s)": [2.38, 2.55, 2.65, 3.04], "N15–Mo(s)": [2.1, 2.18], "O16–Mo(s)": [2.04, 2.08, 2.1]}, "own_bonds_Å": {"C2–C6": 1.53, "C6–C7": 1.54, "C6–C11": 1.53, "Mo1–N15": 2.07, "C6–N15": 1.5}, "bader_charge_e": -1.66, "bader_charges_e": {"Mo1": 0.39, "C2": 0.01, "C6": 0.33, "C7": 0.0, "C11": -0.01, "N15": -1.21, "O16": -1.1}, "work_function_eV": {"clean": 4.84, "with_it": 3.82}, "d_band_centre_of_the_bonded_atoms_when_clean_eV": -0.21, "largest_move_of_a_slab_atom_Å": 0.17, "wavenumbers_cm-1": "32 56 64 95 123 186 221 231 238 261 287 291 319 350 365 371 458 477 507 535 754 874 888 893 915 994 996 1138 1189 1196 1328 1341 1366 1387 1401 1410 1429 1431 1442 2808 2822 2912 2915 2962 2976 2980 3002 3016", "structure_Å": "Mo1 0.00 0.00 1.84; C2 0.87 2.75 3.62; H3 0.84 3.14 4.65; H4 1.42 1.79 3.62; H5 1.44 3.46 3.00; C6 -0.56 2.58 3.07; C7 -1.35 1.60 3.95; H8 -0.85 0.61 4.04; H9 -1.44 1.98 4.98; H10 -2.36 1.44 3.54; C11 -1.26 3.94 3.08; H12 -2.29 3.85 2.69; H13 -0.71 4.69 2.48; H14 -1.31 4.34 4.11; N15 -0.50 2.01 1.68; O16 1.37 -2.64 1.30; Mo(s) -1.10 -0.96 -0.04; Mo(s) -1.91 1.67 0.16; Mo(s) 1.78 -0.95 0.13; Mo(s) 0.93 1.60 0.08; Mo(s) -0.06 -3.48 0.11; Mo(s) 2.73 -3.57 0.04"}}, "doubts": ["Some of these results are doubtful; see the notes after them."], "notes_on_the_results": {"doubts": ["MoO((CH3)3CN)* has a ligand that touches its Mo only by another atom than the usual N, which is 3.47 Å away.", "Mo((CH3)3CN)* has a ligand that touches its Mo only by another atom than the usual N, which is 3.47 Å away.", "Mo((CH3)3CN)* is 0.47 eV higher in rev-vdW-DF2 in the lowest pose found with no bond past the usual limit.", "On a rigid slab the saddle has no imaginary mode, so its lowest one is left out of the rates."]}, "run_times": ["a search for a fragment's poses with the learned potential PET-MAD (80 atoms): 266 s on 16 vCPUs (AMD EPYC).", "a search for a step's saddles with the learned potential PET-MAD (80 atoms): 455 s on 16 vCPUs (AMD EPYC).", "rev-vdW-DF2 search for a saddle and its ends in our DFT code, with the learned potential PET-MAD choosing the steps (80 atoms): 771 s on 16 vCPUs (AMD EPYC).", "rev-vdW-DF2 relaxation of a slab in our DFT code (64 atoms): 29 s on 16 vCPUs (AMD EPYC).", "rev-vdW-DF2 single point on a slab in our DFT code, with a search for lower electronic states, 3 runs (64 to 80 atoms): 20 to 363 s each on 16 vCPUs (AMD EPYC).", "r²SCAN+rVV10 single point on a slab in our DFT code, with a search for lower electronic states, 2 runs (64 to 80 atoms): 145 to 166 s each on 16 vCPUs (AMD EPYC).", "optB88-vdW single point on a slab in our DFT code, with a search for lower electronic states, 2 runs (64 to 80 atoms): 41 to 49 s each on 16 vCPUs (AMD EPYC).", "RPBE single point on a slab in our DFT code, with a search for lower electronic states, 2 runs (64 to 80 atoms): 45 to 52 s each on 16 vCPUs (AMD EPYC).", "searches for saddles and their ends with a learned potential, and not DFT (80 atoms): 28 s on one shared H100.", "rev-vdW-DF2 force constants of an adsorbate by finite differences in our DFT code, 3 runs (80 atoms): 418 to 543 s each on 16 vCPUs (AMD EPYC)."]}